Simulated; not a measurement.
{"formula": "Sr5(PO4)3F", "space_group": "P6_3/m", "property": "core-level binding energy in X-ray photoemission", "of": {"line": "O 1s"}, "method": {"name": "HSE06 without the valence electrons' spin–orbit coupling, with a core electron taken out of one atom in a supercell of 84 atoms, and the valence electrons relaxed (ΔSCF)", "program": "dft", "known_error": "In our tests without moments, this calculation in HSE06 missed 25 measured lines of B to Ti by 0.45 eV on average, mostly on the low side."}, "notes": ["The hole leaves the supercell charged. The DFT code adds 0.66 eV for its periodic images, with the electrons' permittivity of 2.7 that it gives in r²SCAN.", "Counted from the valence band's top, an energy tells as much of that top as of the atom's charge, and a spectrum that is counted from the Fermi level would lie higher.", "The sites of O are numbered as the structure lists them, and a value without a site is the mean over its atoms.", "The energies are the calculation's own, with no measured line to set their scale. In the supercell, the DFT code's search for a lower state of the electrons was off. Satellites, vibrations and surfaces are left out.", "The remaining notes are on the crystal's structure and ground state.", "The gap in r²SCAN is typically 20 to 30% too narrow, by our tests."], "structure": {"cell": {"a": 9.725, "c": 7.299}, "sites": [["Sr", "4f", "1/3", "2/3", -0.0003], ["Sr", "6h", 0.0143, 0.2545, 0.25], ["P", "6h", 0.4001, 0.3679, 0.25], ["O", "6h", 0.1494, 0.6688, 0.25], ["O", "6h", 0.5362, 0.1197, 0.25], ["O", "12i", 0.0845, 0.3448, 0.5789], ["F", "2a", 0, 0, 0.25]], "relaxed_in": "r²SCAN", "starting_structure": "a measured one from the Crystallography Open Database"}, "values": {"binding_energy_from_the_valence_band_top_eV": 527.39, "binding_energy_from_the_valence_band_top_by_site_eV": {"O1": 527.56, "O2": 527.47, "O3": 527.28}, "counted_from": "the valence band's top"}, "ground_state": {"method": "r²SCAN", "program": "dft", "energy_above_hull_meV_per_atom": 0, "magnetic_order": "none"}, "notes_on_the_results": {"notes": ["The same calculation in plain r²SCAN gives a mean of 528.91 eV. Part of that difference is the core's own, and alike in all of the element's crystals."]}, "run_times": {"this_property": ["HSE06 single point (42 atoms, 16 k-points): 46 s on 16 vCPUs (AMD EPYC).", "r²SCAN DFPT permittivity and Born charges with their ground state (42 atoms, 36 k-points, further k-points of its own for the field's response): 39 s on 16 vCPUs (AMD EPYC).", "pydefect, image-charge correction: 2 s on 4 vCPUs (AMD EPYC).", "HSE06 ΔSCF core-level binding energy from a ground state and a spin-polarised core-hole run, 3 runs (84 atoms, 2×2×2 k-mesh): 34 to 40 min each on 32 vCPUs (Intel Xeon), summing to 1.8 h.", "r²SCAN single point (42 atoms, 16 k-points): 18 s on 4 vCPUs (AMD EPYC).", "r²SCAN ΔSCF core-level binding energy from a ground state and a spin-polarised core-hole run, 3 runs (84 atoms, 2×2×2 k-mesh): 2.5 to 2.6 min each on 16 vCPUs (AMD EPYC), summing to 7.7 min.", "Together these used 61 vCPU-hours."]}}